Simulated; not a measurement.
{"formula": "(C4H4N2)(C6H2O4Cl2)", "space_group": "P-1", "property": "refractive index and optical absorption", "method": {"name": "r²SCAN+rVV10 by independent particles, moved to HSE06's gap, without excitons, local fields, phonons or spin–orbit coupling", "program": "dft", "known_error": "In our tests on three crystals of molecules or rare-gas atoms the refractive index was 6 to 9% too high, partly because their relaxed cells are denser than the measured ones."}, "notes": ["Local fields, which are strong in a molecule or a molecular ion, would lower the index most along its bonds, and can halve the birefringence, though they hardly changed a carbonate's.", "The onsets rest on HSE06's gap, which is too narrow in such crystals, and leave out excitons, which lower a real edge and so take back much of that error, or reverse it. In our two tests, that gap lay 0.3 and 0.4 eV above the measured edge of absorption.", "Coordinates of k are in the reciprocal axes of the conventional cell."], "caution": "The crystal's structure or ground state is in some doubt; see the notes after the results.", "structure": {"cell": {"a": 4.673, "b": 5.829, "c": 10.427, "alpha": 82.28, "beta": 80.93, "gamma": 75.96}, "sites": [["C", "2i", 0.0114, 0.0587, 0.361], ["C", "2i", 0.1374, 0.1226, 0.5753], ["C", "2i", 0.1567, 0.1804, 0.4436], ["C", "2i", 0.3408, 0.6715, 0.0724], ["C", "2i", 0.4371, 0.7205, 0.9408], ["H", "2i", 0.2106, 0.8107, 0.1309], ["H", "2i", 0.3053, 0.3662, 0.2847], ["H", "2i", 0.3849, 0.8988, 0.8918], ["O", "2i", 0.0292, 0.1213, 0.2435], ["O", "2i", 0.3014, 0.337, 0.3845], ["N", "2i", 0.4046, 0.4507, 0.1311], ["Cl", "2i", 0.2996, 0.2622, 0.6701]], "relaxed_in": "r²SCAN+rVV10", "starting_structure": "a measured one from the Crystallography Open Database"}, "values": {"refractive_index_at_long_wavelengths": 1.86, "electronic_permittivity": 3.45, "refractive_index_at_589_nm": 1.96, "refractive_index_at_589_nm_by_polarisation": {"at 26° from a": 1.63, "at 21° from b": 1.83, "at 27° from c": 2.35}, "birefringence_at_long_wavelengths": 0.557, "birefringence_at_589_nm": 0.724, "abbe_number": null, "onset_of_direct_absorption_at_1_per_μm_eV": 2.56, "onset_above_band_gap_eV": 0.24, "onset_of_direct_absorption_at_10_per_μm_eV": 3.34, "direct_absorption_at_589_nm_per_μm": 0, "efficiency_of_an_ideal_solar_cell_0.5_μm_thick_by_direct_absorption_percent": 5.0}, "ground_state": {"method": "r²SCAN+rVV10", "program": "dft", "energy_above_hull_meV_per_atom": 336, "magnetic_order": "none"}, "notes_on_the_results": {"notes": ["Every transition is moved up by 0.82 eV, which makes the least direct gap 2.42 eV, as in HSE06. The band gap in HSE06 is 2.32 eV, and without phonons nothing is absorbed between the two.", "The transition across r²SCAN+rVV10's least direct gap, at the zone-boundary point k = (0, 0, 0.5), is forbidden or nearly so: its Kane energy 2|p|²/m is under 0.01 eV. The first transition at that point whose mean Kane energy is 1 eV or more lies 1.07 eV higher.", "Some polarisation reaches 1 per μm at 2.47 eV, and each has done so by 3.49 eV. But they don't all reach it at once until 4.32 eV.", "Up to 9 eV, the mean ε₂, smoothed by 0.1 eV, has 6 peaks, of which the lowest in energy and the most prominent are 7.5 at 3.5 eV, 4.0 at 5.7 eV, 4.5 at 6.5 eV and 1.6 at 7.1 eV.", "The mean index rises by 0.1203 from 656 to 486 nm, for an Abbe number of 8.0, which doesn't count, since the crystal absorbs at or near those wavelengths.", "Sunlight (AM1.5G) offers 8.6 mA/cm² above the band gap of 2.32 eV, of which a film 500 nm thick on a mirror, with no reflection at its front, absorbs 2.7 by direct transitions. With only the radiative loss of a perfect absorber with that gap, a film's efficiency would be 5.0%.", "The remaining notes are on the crystal's structure and ground state.", "Its volume ends 5% smaller than in the measured structure from which it began. The calculation leaves out thermal and zero-point expansion.", "In our tests on crystals of molecules, so narrow a gap in r²SCAN+rVV10 was typically 25 to 40% narrower than HSE06's, which may itself be too narrow."]}, "run_times": {"this_property": ["HSE06 single point with band energies (24 atoms, 40 k-points, bands at 5 k-points): 30 s on 16 vCPUs (Intel Xeon).", "r²SCAN+rVV10 single point with independent-particle optics, 2 runs (24 atoms, 72 k-points): 38 s (1 k-point for the optics, 33 empty bands) and 2.8 min (63 empty bands, k·p interpolation between the k-points) on 16 vCPUs (Intel Xeon).", "Together these used 63 vCPU-minutes."]}}